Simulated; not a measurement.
{"formula": "CaSnSb", "space_group": "Cmcm", "property": "Mössbauer parameters", "of": {"nucleus": "119Sn"}, "method": {"name": "r²SCAN+rVV10", "program": "dft", "known_error": "In our tests its isomer shifts missed 27 measured ones by 0.12 mm/s on average, and its splittings were typically a quarter off, and too large for tin(II)."}, "notes": ["The parameters are for atoms at rest. Velocities are for the γ ray of 23.87 keV. The splitting has the sign of eQVzz, for the excited level's tabulated quadrupole moment Q of −132 mb (Stone, IAEA, INDC(NDS)-0833, 2021).", "The isomer shift is against CaSnO₃ or SnO₂, from the density at the nucleus by a straight line that is fitted to the measured shifts of 27 sites. How well it ranks similar crystals hasn't been tested.", "Spin–orbit coupling is left out, which can move the gradients at and beside Sn and Sb. In our tests it moved some heavy elements' by next to nothing, and Bi's in Bi₂Se₃ by over half."], "structure": {"cell": {"a": 4.557, "b": 16.927, "c": 4.267}, "sites": [["Ca", "4c", 0, 0.0956, 0.25], ["Sn", "4c", 0, 0.739, 0.25], ["Sb", "4c", 0, 0.4336, 0.25]], "relaxed_in": "r²SCAN+rVV10", "starting_structure": "a calculated one from the Alexandria database"}, "values": {"sites": {"Sn": {"isomer_shift_mm_per_s": 2.44, "quadrupole_splitting_mm_per_s": 0.61, "Vzz_1e21_V_per_m2": -6.86, "asymmetry": 0.68, "Vzz_axis": "along b"}}}, "ground_state": {"method": "r²SCAN+rVV10", "program": "dft", "energy_above_hull_meV_per_atom": 109, "magnetic_order": "none"}, "notes_on_the_results": {"notes": ["By Löwdin's projections, Sn's valence shell holds 1.55 s and 2.62 p electrons, of which the p orbital along the axis of Vzz holds 0.98 electrons, and the two across it 0.82 each on average. These counts move charge from anions to cations, so they compare only between sites with like neighbours, and to about 0.03 electron. In our tests an imbalance of under 0.2 electron followed the gradient poorly. In a few test crystals an s electron was worth about +3.6 mm/s of shift, and a p electron −0.4."]}, "run_times": {"this_property": ["r²SCAN+rVV10 single point with electric field gradients, 2 runs (6 atoms): 11 s (1,188 k-points) and 17 s (2,376 k-points) on 16 vCPUs (Intel Xeon).", "r²SCAN+rVV10 single point (6 atoms, 512 k-points): 36 s on 4 vCPUs (Intel Xeon).", "Together these used 9.9 vCPU-minutes."]}}